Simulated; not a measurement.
{"formula": "NaEuP4O12", "space_group": "P2_1/c", "property": "orbital make-up of the electronic states", "method": {"name": "r²SCAN, with Löwdin's projections of the states", "program": "our DFT code", "known_error": "In our tests on 61 crystals, our DFT code and VASP agreed within 0.05 eV on a centre and 1 point on a share nine times in ten, but another choice of orbitals often changes a share by 10 to 60% of itself, and typically moves a centre by 0.1 eV, or by 0.3 for an early metal's d and 0.7 for a metal's p."}, "notes": ["Our DFT code projects the states on free atoms' orbitals, made orthogonal by Löwdin's method, and our own script averages over energy, so counts and shares are approximate.", "A shell's centre is the mean energy of the middle 80% of its filled states, over all its element's atoms, and its marks are the means around their 10% and 90% points. Its count includes its share of the bonds, so a formally empty shell has one too.", "What a shell has below the lowest energy that is counted, as in the 2s bands of N, O and F, is left out, so its count can be short.", "Energies are from the valence-band top, and states are counted down to −12 eV. A shell may have gaps between its marks, so its centre is a mean and needn't be a level. Weight in a distant band can pull a mark far out, and the centre too.", "The shares of the highest filled and the lowest empty state are means over any states that are degenerate with them. Those within 0.3 eV can differ, since a flatter band nearby can outweigh that state.", "The rest of the states lies in shells that aren't named, such as most elements' outer s, or in no orbital, as between the atoms. Most metals' empty p shells aren't projected on, so their neighbours' counts and shares take in part of that weight.", "The d shell of Eu is wide enough to take in part of the neighbours' states, so its weight in the filled states can be too high.", "These states are calculated without spin–orbit coupling, which would split Eu 4f.", "The remaining notes are on the crystal's structure and ground state.", "r²SCAN puts Eu's filled 4f levels too high, which narrows the gap of a compound of divalent Eu or closes it, and its volume can be 5% too small. It also binds trivalent Eu too weakly, by about 0.6 eV for each Eu atom beyond its usual error, in our test against measurement.", "Beside the open 4f shell of trivalent Ce, Eu or Yb, the gap in r²SCAN usually opens at the 4f levels, and was 4 to 8 times too narrow in our tests on five oxides.", "r²SCAN can choose the wrong magnetic order, or give one to a crystal that really has none."], "caution": "The crystal's structure or ground state is in some doubt; see the notes after the results.", "values": {"filled_shells": {"Eu 5d": {"electrons_per_atom": 1.1, "centre_eV": -3.48, "lower_mark_eV": -5.7, "upper_mark_eV": -1.0}, "Eu 4f": {"electrons_per_atom": 6.1, "centre_eV": -0.67, "lower_mark_eV": -1.4, "upper_mark_eV": -0.1}, "P 3p": {"electrons_per_atom": 1.1, "centre_eV": -5.57, "lower_mark_eV": -9.9, "upper_mark_eV": -1.9}, "O 2p": {"electrons_per_atom": 5.0, "centre_eV": -2.71, "lower_mark_eV": -6.9, "upper_mark_eV": -0.5}}, "shares_within_0.3_eV_of_the_valence_band_top_percent": {"O 2p": 58, "Eu 4f": 40, "P 3p": 1, "the rest": 2}, "shares_within_0.3_eV_of_the_conduction_band_bottom_percent": {"Eu 4f": 89, "O 2p": 9, "the rest": 2}, "shares_of_the_highest_filled_state_percent": {"O 2p": 63, "Eu 4f": 35, "P 3p": 1, "the rest": 2}, "shares_of_the_lowest_empty_state_percent": {"Eu 4f": 91, "O 2p": 6, "the rest": 2}, "other_spins_edge_below_the_valence_band_top_eV": 0.07, "other_spins_edge_above_the_conduction_band_bottom_eV": 3.82, "top_and_bottom_have_opposite_spins": false}, "structure": {"cell": {"a": 7.198, "b": 13.083, "c": 12.135, "beta": 125.73}, "sites": [["Na", "4e", 0.0628, 0.2216, 0.0633], ["Eu", "4e", 0.463, 0.2185, 0.9767], ["P", "4e", 0.0077, 0.6016, 0.2569], ["P", "4e", 0.1129, 0.6148, 0.7365], ["P", "4e", 0.3447, 0.6285, 0.1962], ["P", "4e", 0.4312, 0.09, 0.6993], ["O", "4e", 0.0728, 0.5131, 0.7907], ["O", "4e", 0.0974, 0.6258, 0.167], ["O", "4e", 0.095, 0.1468, 0.8976], ["O", "4e", 0.1928, 0.6082, 0.4056], ["O", "4e", 0.2002, 0.1659, 0.2946], ["O", "4e", 0.2152, 0.6893, 0.85], ["O", "4e", 0.2962, 0.5801, 0.7095], ["O", "4e", 0.3271, 0.7118, 0.1066], ["O", "4e", 0.3455, 0.162, 0.5837], ["O", "4e", 0.3521, 0.5221, 0.134], ["O", "4e", 0.3633, 0.1094, 0.7922], ["O", "4e", 0.4732, 0.1323, 0.1553]], "relaxed_in": "r²SCAN", "starting_structure": "a calculated one from the Materials Project"}, "ground_state": {"method": "r²SCAN", "program": "our DFT code", "energy_above_hull_meV_per_atom": 0, "magnetic_order": "ferromagnetic", "kind_of_order_is_decided_in_this_method": false}, "notes_on_the_results": {"notes": ["The remaining notes are on the crystal's structure and ground state.", "Its Eu has a moment of about 6 μB, which marks it as trivalent, or nearly so. The real trivalent ion has no moment in its ground state, since its orbital moment, which is left out here, cancels its spin. r²SCAN also puts its one empty majority-spin 4f level at or just above the Fermi level, which closes any real gap or makes it far too narrow.", "The magnetic order is undecided, since the lowest states are too close to rank with confidence."]}, "run_times": {"this_property": ["Our DFT code, r²SCAN single point with density of states (72 atoms, 36 k-points, 240-point k-mesh for the density of states, spin-polarised): 10 min on 16 vCPUs (AMD EPYC)."]}}